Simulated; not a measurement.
{"formula": "Ga8As7N", "space_group": "F-43m", "property": "surface energy and work function", "of": {"face": "(1 1 1)", "terminations": ["half a plane of Ga, with 3 Ga at 0.27 Å beneath it as cut", "half a plane of Ga, with As3N at 2.12 Å beneath it as cut"]}, "method": {"name": "r²SCAN on a slab", "program": "dft", "known_error": "In our r²SCAN tests, work functions were 0.2 eV too low on average and up to 0.7 (37 faces of 16 crystals), and five elements' mean surface energies within 21% of measurement; compounds' are untested."}, "notes": ["The surface stress is rough: in our test on one face of a metal, it went from 0.8 to 1.9 N/m with the mesh and the thickness.", "The cut leaves half of one plane on each side, and a face that ends in a whole plane can have very different values.", "The cut breaks 8.5 Ga–As (2.39 to 2.49 Å) and 0.9 Ga–N (2.12 Å) bonds per nm², for the two new faces together.", "The slab's two sides differ, so its energy and stress are their means, and any pair of numbers is in the order of the terminations.", "The slab is bare and stoichiometric. A learned potential (PET-OMat) chose its cut and starting positions, from which r²SCAN relaxed it, with its middle held. A reconstruction may have been missed, and no other thickness was tried."], "caution": "The crystal's structure or ground state is in some doubt; see the notes after the results.", "structure": {"cell": {"a": 11.057}, "sites": [["Ga", "16e", 0.1259, 0.1259, 0.1259], ["Ga", "16e", 0.6107, 0.6107, 0.6107], ["As", "4a", 0, 0, 0], ["As", "24g", 0.501, 0.25, 0.25], ["N", "4b", 0.5, 0.5, 0.5]], "relaxed_in": "r²SCAN", "starting_structure": "an ordered model of a disordered alloy, made by putting other elements into a structure from the Materials Project or the Crystallography Open Database and relaxing it with the learned potential PET-OMat", "slab": {"atoms": 64, "thickness_A": 12.8, "surface_cell": {"a": 7.82, "b": 13.54, "gamma": 90.0}}}, "values": {"mean_surface_energy_J_per_m2": 1.02, "work_function_eV": [3.82, 5.66], "mean_tensile_surface_stress_averaged_over_directions_N_per_m": 0.9, "outer_atoms_move_out_from_slab_middle_A": [{"Ga": 0.47}, {"Ga": -0.41}]}, "ground_state": {"method": "r²SCAN", "program": "dft", "energy_above_hull_meV_per_atom": 135, "magnetic_order": "none"}, "notes_on_the_results": {"notes": ["Another cut of this face gives 0.99 J/m², as the mean of its two sides.", "The remaining notes are on the crystal's structure and ground state.", "The ground state's bands, in r²SCAN, touch or overlap only slightly, and that functional can close a real gap."]}, "run_times": {"this_property": ["The learned potential PET-OMat, first guess at the structure, which DFT may not use (16 atoms): 12 s on 4 vCPUs (AMD EPYC).", "The learned potential PET-OMat, screening and relaxations of candidate slabs, 3 runs (at most 112 atoms): from 79 s (1 face) to 2.6 min (7 faces) on 16 vCPUs (AMD EPYC), summing to 5.7 min.", "r²SCAN relaxation in a fixed cell, 5 runs (cell with vacuum): from 33 s (32 atoms, 25 k-points, 6 steps) to 3.3 min (64 atoms, 15 k-points, 8 steps) on 16 vCPUs (AMD EPYC), summing to 8.6 min.", "r²SCAN single point, 8 runs: from 26 s (32 atoms, 49 k-points, cell with vacuum) to 2.5 min (32 atoms, 308 k-points) on 16 vCPUs (AMD EPYC), summing to 11 min.", "r²SCAN single point (16 atoms, 539 k-points): 2.8 min on 4 vCPUs (AMD EPYC).", "r²SCAN single point with band energies, 3 runs (cell with vacuum): from 77 s (32 atoms, 49 k-points, bands at 16 k-points) to 1.8 min (32 atoms, 49 k-points, bands at 20 k-points) on 16 vCPUs (AMD EPYC), summing to 5.0 min.", "Together these used 8.3 vCPU-hours.", "These runs were for 5 cuts of its faces together."]}}